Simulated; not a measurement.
{"material": "amorphous Si₆₇Nb₂₁Zr₁₂ oxide", "family": "optical oxide films and glasses", "design": {"base": "Si", "second": "Nb", "second_percent": 21, "third": "Zr", "third_percent": 12, "fourth": null, "fourth_percent": 0}, "nominal_atomic_percent": {"Nb": 6.76, "O": 67.79, "Si": 21.58, "Zr": 3.86}, "method": "One cell of this glass, which learned potentials quenched from the melt and DFT then relaxed. One cell's values scatter about the glass's. Springs kept the hot anions from pairing. So fast a quench leaves more disorder than a real glass has, and the composition may really crystallise or unmix. VASP then calculated the cells in r²SCAN+rVV10 at one k-point, without spin. A cell counts as relaxed if no force is over 0.15 eV/Å. A learned potential proposes how the ions follow a strain or a field, and directions in which it slides are pinned. That can leave one cell's modulus a fifth too high. The moduli are Voigt's averages, an upper bound. Neighbours are counted within 1.32 times the cation's usual distance to its three nearest anions, and their means are over the cations. The mean bond length averages each kind of bond's median. The formation energy is from the elements' crystals and molecules, whose runs had their own cutoff and k-meshes, with no correction. The electrons' responses are plain r²SCAN's. The spectrum is of independent electrons on a finer mesh, with the empty bands raised by HSE06's shift. Tauc's line is fitted where α is 30,000 to 200,000 per cm, and no gap is given where it ends well below the cells' lowest transitions. The index is at 633 nm, from ε∞ in a finite field, with that spectrum's dispersion.", "check_against_measurements": {"summary": "Against measurements on dense films and bulk glasses of oxides and oxynitrides, this method's mean error, and its root-mean-square error in a change, were: density 1% low and 5% (45 cases); Young's modulus 18% low and 21% (29 cases); index 1% high and 3% (34 cases); dielectric constant κ 3% low and 37% (76 cases); Tauc gap 13% low and 23% (31 cases, and 1 with no value). Over amorphous materials of all sorts, they were 1% high and 2% for 50 bond lengths, and 1% high and 13% for 53 coordination numbers. No formation energy or thermal conductivity was compared.", "properties": {"density": {"bar": "met", "least_change_taken_as_resolved": "12%"}, "Young's modulus": {"bar": "missed, with an error in a change of 21% (23% among films), against a bar of 11% and 64% for predicting no change", "least_change_taken_as_resolved": "26%"}, "refractive index": {"bar": "missed, with an error in a change of 4.1% among films, against a bar of 3.5% and 19% for predicting no change", "least_change_taken_as_resolved": "7%"}, "dielectric constant κ": {"bar": "missed, with an error in a change of 37% (45% among films), against a bar of 15% and 90% for predicting no change", "least_change_taken_as_resolved": "57%"}, "Tauc gap": {"bar": "missed, with an error in a change of 23%, against a bar of 9% and 39% for predicting no change", "least_change_taken_as_resolved": "26%"}, "mean bond length": {"bar": "missed, with an error in a change of 2.7% among films, against a bar of 2% and 22% for predicting no change", "least_change_taken_as_resolved": "4%"}, "mean coordination number": {"bar": "missed, with an error in a change of 13% (15% among films), against a bar of 10% and 69% for predicting no change", "least_change_taken_as_resolved": "17%"}}}, "atoms_in_the_cell": {"Nb": 6, "O": 67, "Si": 22, "Zr": 4}, "density_g_per_cm3": 2.936, "youngs_modulus_gpa": 55.738, "mean_coordination": 4.375, "mean_bond_length_angstrom": 1.755, "formation_energy_ev_per_atom": -2.976, "bulk_modulus_gpa": 35.007, "shear_modulus_gpa": 22.573, "failures": [], "structure_from_the_learned_potential": {"cubic_cell_side_angstrom": 11.405, "positions_angstrom": {"Nb": [[4.267, 8.996, 3.999], [9.166, 2.989, 4.894], [2.136, 5.712, 7.693], [5.127, 6.689, 6.743], [4.255, 11.004, 1.091], [8.565, 7.589, 8.115]], "O": [[2.228, 5.953, 9.512], [7.323, 5.515, 0.326], [1.909, 10.187, 6.582], [10.417, 1.64, 0.162], [2.701, 7.942, 4.209], [8.826, 10.209, 2.983], [2.726, 0.745, 9.313], [4.658, 10.503, 5.053], [5.103, 0.88, 10.516], [4.128, 8.463, 6.731], [11.201, 3.497, 1.812], [8.628, 4.176, 2.255], [10.772, 9.659, 0.353], [2.965, 1.175, 6.566], [9.931, 5.065, 0.181], [5.519, 7.434, 4.769], [0.21, 7.132, 11.173], [3.162, 3.893, 1.488], [8.889, 6.246, 9.551], [3.519, 2.984, 10.494], [9.016, 1.292, 3.992], [1.127, 0.6, 4.834], [2.889, 9.529, 8.873], [10.545, 5.883, 2.759], [10.089, 8.708, 9.663], [9.577, 7.141, 6.738], [1.633, 1.868, 0.645], [4.281, 5.979, 8.118], [5.998, 10.72, 0.834], [4.812, 2.586, 5.83], [2.153, 2.77, 3.688], [8.363, 9.744, 5.486], [9.369, 11.23, 10.082], [2.683, 3.817, 7.201], [0.35, 5.221, 8.049], [4.473, 1.289, 1.656], [9.039, 7.52, 0.429], [9.476, 2.446, 6.633], [0.834, 6.191, 5.202], [6.297, 3.36, 1.409], [6.874, 7.047, 7.567], [9.129, 4.841, 4.99], [6.988, 0.16, 6.734], [0.443, 1.086, 7.256], [6.54, 5.76, 2.8], [11.054, 2.883, 4.512], [6.698, 0.233, 3.673], [7.964, 7.751, 3.758], [10.329, 8.401, 4.293], [4.627, 3.889, 3.716], [0.194, 1.137, 2.588], [0.619, 10.685, 9.654], [3.577, 10.021, 2.63], [8.1, 0.912, 1.559], [10.111, 2.018, 9.025], [2.815, 10.466, 11.299], [7.895, 2.01, 10.562], [5.562, 8.363, 2.616], [1.204, 4.099, 11.06], [7.003, 2.895, 4.763], [5.845, 5.07, 5.873], [8.048, 9.415, 8.023], [4.593, 2.25, 8.288], [1.786, 7.618, 7.397], [2.548, 5.424, 3.392], [3.296, 6.013, 5.868], [9.574, 11.35, 7.276]], "Si": [[8.689, 6.082, 11.15], [2.685, 8.96, 7.374], [7.132, 4.662, 1.726], [10.127, 4.675, 1.809], [10.595, 10.227, 10.214], [8.239, 10.548, 6.878], [10.419, 8.158, 11.272], [4.011, 1.677, 9.682], [8.196, 0.297, 3.008], [0.125, 2.003, 1.232], [2.331, 6.411, 4.634], [5.642, 3.773, 4.976], [0.794, 1.876, 3.907], [3.641, 2.567, 7.028], [2.257, 10.681, 9.817], [8.895, 9.073, 4.111], [3.124, 3.941, 3.088], [9.362, 1.439, 10.357], [6.453, 7.257, 3.419], [1.589, 0.356, 6.353], [2.43, 3.226, 0.228], [10.291, 1.37, 7.56]], "Zr": [[0.36, 5.477, 10.062], [6.49, 1.521, 0.574], [10.367, 6.455, 4.688], [5.804, 0.698, 5.295]]}}, "structure_relaxed_by_dft": {"cubic_cell_side_angstrom": 11.389, "positions_angstrom": {"Nb": [[4.309, 8.94, 3.93], [9.144, 3.009, 4.869], [2.1, 5.69, 7.628], [5.108, 6.669, 6.768], [4.268, 11.004, 1.02], [8.533, 7.602, 8.138]], "O": [[2.181, 5.965, 9.458], [7.351, 5.48, 0.417], [1.902, 10.166, 6.568], [10.378, 1.706, 0.155], [2.736, 7.904, 4.16], [8.802, 10.182, 2.966], [2.696, 0.744, 9.259], [4.648, 10.416, 5.038], [5.052, 0.848, 10.509], [4.12, 8.427, 6.802], [11.271, 3.521, 1.809], [8.691, 4.119, 2.309], [10.734, 9.669, 0.363], [2.98, 1.151, 6.486], [9.935, 5.055, 0.213], [5.555, 7.437, 4.809], [0.207, 7.142, 11.123], [3.144, 3.874, 1.461], [8.86, 6.25, 9.579], [3.523, 2.977, 10.45], [9.007, 1.271, 4.024], [1.08, 0.583, 4.814], [2.807, 9.498, 8.881], [10.559, 5.905, 2.771], [10.029, 8.715, 9.665], [9.544, 7.17, 6.75], [1.629, 1.852, 0.6], [4.228, 5.902, 8.1], [6.023, 10.713, 0.804], [4.817, 2.591, 5.802], [2.163, 2.712, 3.66], [8.376, 9.767, 5.482], [9.305, 11.248, 10.098], [2.65, 3.782, 7.154], [0.314, 5.177, 8.007], [4.471, 1.287, 1.648], [9.04, 7.508, 0.478], [9.48, 2.48, 6.61], [0.828, 6.186, 5.216], [6.324, 3.324, 1.497], [6.842, 7.038, 7.615], [9.12, 4.863, 4.995], [6.946, 0.166, 6.704], [0.455, 1.102, 7.239], [6.622, 5.702, 2.913], [11.035, 2.899, 4.472], [6.679, 0.226, 3.669], [8.049, 7.706, 3.844], [10.391, 8.447, 4.319], [4.602, 3.895, 3.701], [0.169, 1.135, 2.556], [0.559, 10.712, 9.639], [3.669, 9.963, 2.545], [8.104, 0.93, 1.569], [10.095, 2.032, 9.007], [2.754, 10.486, 11.283], [7.859, 2.058, 10.543], [5.681, 8.311, 2.624], [1.193, 4.077, 10.99], [7.011, 2.937, 4.71], [5.828, 5.065, 5.869], [8.02, 9.427, 8.021], [4.582, 2.216, 8.245], [1.74, 7.6, 7.352], [2.49, 5.376, 3.381], [3.288, 5.998, 5.842], [9.55, 11.367, 7.274]], "Si": [[8.687, 6.07, 11.179], [2.655, 8.932, 7.372], [7.179, 4.614, 1.808], [10.17, 4.675, 1.836], [10.529, 10.239, 10.212], [8.216, 10.557, 6.875], [10.4, 8.16, 11.27], [3.989, 1.66, 9.64], [8.186, 0.297, 3.02], [0.131, 2.016, 1.209], [2.317, 6.389, 4.609], [5.638, 3.783, 4.946], [0.771, 1.866, 3.883], [3.633, 2.551, 6.982], [2.197, 10.683, 9.798], [8.94, 9.086, 4.129], [3.103, 3.913, 3.064], [9.329, 1.479, 10.338], [6.53, 7.22, 3.491], [1.579, 0.347, 6.324], [2.421, 3.219, 0.19], [10.284, 1.396, 7.536]], "Zr": [[0.342, 5.472, 10.012], [6.494, 1.518, 0.581], [10.337, 6.49, 4.705], [5.734, 0.668, 5.273]]}}, "run_times": ["melt and quench on the learned potential PET-MAD-S 1.6 (with VASP's single points, to correct its pressure), 6 runs (96 to 103 atoms): 3,227 to 9,512 s each on 4 vCPUs (AMD EPYC, Intel Xeon).", "r²SCAN+rVV10 relaxation in VASP, 6 runs (96 to 103 atoms): 293 to 1,537 s each on 16 vCPUs (AMD EPYC, Intel Xeon).", "r²SCAN response to a field in VASP, 4 runs (96 to 103 atoms): 1,282 to 3,443 s each on 16 vCPUs (AMD EPYC, Intel Xeon).", "r²SCAN response to a field in VASP (again, by damped steps, as the Born charges had missed their sum rule), 3 runs (96 atoms): 1,475 to 3,575 s each on 16 vCPUs (AMD EPYC, Intel Xeon).", "r²SCAN+rVV10 force constants in VASP, 4 runs (96 to 103 atoms): 624 to 1,210 s each on 16 vCPUs (AMD EPYC).", "r²SCAN+rVV10 elastic constants in VASP, 6 runs (96 to 103 atoms): 810 to 1,638 s each on 16 vCPUs (AMD EPYC).", "HSE06 levels in VASP, 4 runs (96 to 103 atoms): 163 to 248 s each on 16 vCPUs (AMD EPYC, Intel Xeon).", "r²SCAN optical spectrum in VASP, 4 runs (96 to 103 atoms): 522 to 1,001 s each on 16 vCPUs (AMD EPYC)."]}